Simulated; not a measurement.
{"title": "CH₃* → CH₂* + H*, at two bonded surface atoms (Si–CH₃ and bare C) on otherwise H-covered 4H-SiC(11-20)", "sort": "decomposition of an adsorbed fragment", "process": "epitaxy on 4H-SiC from the vapour, or its doping, pretreatment or contamination", "equation": "CH₃* → CH₂* + H*", "surface": "H-covered 4H-SiC(11-20): the unreconstructed a-plane. Each dangling bond bears H, except at the reacting site. The site is two bonded surface atoms (Si and C), of which the first bears CH₃ and the second nothing. What it costs to uncover a site isn't counted. In the equation, * marks a group on the surface.", "series": [{"series": "decomposition of an adsorbed fragment, as the face changes (reaction: CH₃* → CH₂* + H*; crystal: 4H-SiC; cover of the other sites: H; other atom's group: nothing)", "what_changes": "the face", "here": "(11-20), at two bonded surface atoms (Si–CH₃ and bare C)"}, {"series": "decomposition of an adsorbed fragment, as the reaction changes (crystal: 4H-SiC; face: (11-20); cover of the other sites: H; site: two bonded surface atoms; other atom's group: nothing)", "what_changes": "the reaction", "here": "CH₃* → CH₂* + H*, at two bonded surface atoms (Si–CH₃ and bare C)"}], "method": {"slab": "The slab has 5 atomic layers, and was built at the bulk's r²SCAN+rVV10 lattice constants. Its lowest layer is held, as is the underside's ending of H. The top's reconstruction and cover were chosen, and weren't tested against others. For this record DFT relaxed all but the 32 held atoms of the slab's 114 (Si₄₀C₄₁H₃₃), in a periodic cell of 10.65 by 10.07 Å at 90° (1.07 nm²) that is 22.5 Å high.", "dft": "Plane-wave PAW DFT in our DFT code, with a cutoff of 510 eV (around which the plane waves fade out), a 2×2 mesh of k-points shifted from Γ by 0.5 and 0.5 of a step, Gaussian smearing of 0.02 eV and a dipole correction. Structures were converged on r²SCAN+rVV10's own forces, to 0.03 eV/Å unless a doubt says otherwise, by our optimiser, in which a learned potential only chooses the next point. Each energy is then a single point with a search for lower electronic states, magnetic ones included. The values in HSE06-D3(BJ), rev-vdW-DF2, RPBE and ωB97M-V are such single points on r²SCAN+rVV10's structures, and not those methods' own minima or saddles. RPBE has no dispersion term, so can put a state that dispersion binds, as it does a large adsorbed molecule, far too high.", "search": "Paths were searched with the potential PET-MAD (PET-MAD-S 1.6, learned from r²SCAN without spin), with D3(BJ) added. From 1 choice of reacting atoms it relaxed 95 poses with the bonds half made, tried to climb from 1 of them to saddles, and drove the bonds from 10 other starts, and found 11 paths, repeats included. One of the lowest paths was then tried in DFT. Each saddle has a negative curvature in DFT, and was followed down on both sides. A lower path, or another reaction altogether, may exist.", "clusters": "A value “on a cluster” is the slab's in ωB97M-V, plus the named method's less ωB97M-V's on C2H11Si3, which is cut from each structure around the reacting atoms, with H on its 7 cut bonds. A gas is its own cluster. Those runs are our DFT code's, all-electron and scalar-relativistic, with the functionals in x2c-TZVPPall with added diffuse functions, and with no counterpoise correction. CCSD(T) is on restricted Hartree–Fock orbitals, with a frozen core and frozen natural orbitals, in x2c-TZVPPall, and MP2 adds the step to x2c-QZVPPall with diffuse functions, without extrapolating. Whatever the cluster leaves out, such as most of a molecule's binding by dispersion, stays the hybrid's. As a test of the cut, the change from r²SCAN+rVV10 to ωB97M-V in the barrier differs by 0.02 eV between cluster and slab, or 1% of that value.", "zero_point_terms": "They are harmonic, from the vibrations of 9 atoms at and around the reacting bonds, with all the others held. Each is for r²SCAN+rVV10's own states, and needn't suit a method whose value is between others.", "warnings": "The optimiser's points go through the program's interface for dynamics, which can warn of a trajectory's energy whenever the search jumps to an unrelated structure. A real change of electronic state at a given structure shows against its single point, and is then listed as a doubt."}, "known_errors": ["This sort of step missed our check against measurements. Against a barrier that we estimated from the measured lifetime of SiH₃ on Si(001) and an assumed prefactor, with zero-point terms added and the lowest of our mechanisms, r²SCAN+rVV10 was 0.34 eV too low (36% of its size). On the same structures the error was 0.34 eV (37%) in HSE06-D3(BJ), 0.53 eV (56%) in rev-vdW-DF2, 0.40 eV (43%) in RPBE.", "In 94 random steps of this kind, a second search with two to four times the tries found a path more than 0.1 eV lower, or one with no barrier, in 6, where barriers averaged 1.0 eV. Six slower ones hadn't ended, and neither search can find a mechanism that wasn't among its routes.", "On our structures, mostly of non-metals, VASP's single points repeated 133 of r²SCAN+rVV10's barriers to 0.008 eV on average (1% of their mean size), and 159 reaction energies to 0.012 eV (1%). A finer k-mesh moved such values by under 0.01 eV on average (under 1%), and by 0.17 eV at most.", "Energies are electronic ones, extrapolated to no smearing, with no zero-point, thermal or entropy terms and no spin–orbit coupling. They hold for this slab and coverage, and the slab's size wasn't varied for this case."], "reacting_bonds": {"site_and_mechanism": "the group's H moves to a surface C atom that is bonded to its site", "bonds_to_form": ["H113–C8"], "bonds_to_break": ["C111–H113"]}, "outcome": "One saddle was found on the path.", "values": [{"quantity": "barrier", "definition": "The energy of the saddle less that of the surface before the step.", "eV": {"r²SCAN+rVV10": 1.91, "CCSD(T) on a cluster": 1.98, "HSE06-D3(BJ)": 1.92, "rev-vdW-DF2": 1.81, "RPBE": 1.86, "ωB97M-V": 2.02}, "agreement": "The slab's 4 methods with dispersion span 0.21 eV, or 11% of r²SCAN+rVV10's value.", "zero_point_term_to_add_eV": {"r²SCAN+rVV10": -0.16}}, {"quantity": "reverse barrier", "definition": "The energy of the saddle less that of the path's end.", "eV": {"r²SCAN+rVV10": 1.89, "CCSD(T) on a cluster": 2.02, "HSE06-D3(BJ)": 1.91, "rev-vdW-DF2": 1.73, "RPBE": 1.75, "ωB97M-V": 2.05}, "agreement": "The slab's 4 methods with dispersion span 0.32 eV, or 17% of r²SCAN+rVV10's value.", "zero_point_term_to_add_eV": {"r²SCAN+rVV10": -0.11}}, {"quantity": "reaction energy", "definition": "The energy of the path's end less that of the surface before the step. It's negative where the step releases energy. The product is the minimum in which this path ends, and may not be the lowest.", "eV": {"r²SCAN+rVV10": 0.02, "CCSD(T) on a cluster": -0.05, "HSE06-D3(BJ)": 0.01, "rev-vdW-DF2": 0.08, "RPBE": 0.11, "ωB97M-V": -0.03}, "agreement": "The slab's 4 methods with dispersion lie on both sides of zero, and span 0.11 eV.", "zero_point_term_to_add_eV": {"r²SCAN+rVV10": -0.06}}], "rate_constants": {"about": "log₁₀ of rates in s⁻¹ over one saddle at one site, by harmonic transition-state theory. Each takes its method's energies, and r²SCAN+rVV10's quantum vibrations of the atoms that the zero-point terms cover, with those under 50 cm⁻¹ raised to that. The spread is that of the methods with dispersion. It isn't the whole error, since tunnelling, other paths, anharmonic motion and the other atoms' entropy are left out. None is given where a barrier is too low for the theory, or from a molecule that the method binds by under 3kT. They haven't been checked against measurements, and aren't rates of growth or etching.", "tables": [{"of": "From the surface before the step over the saddle.", "rates": [{"celsius": 1100, "log10_per_second": {"r²SCAN+rVV10": 6.5, "CCSD(T) on a cluster": 6.3, "HSE06-D3(BJ)": 6.5, "rev-vdW-DF2": 6.9, "RPBE": 6.7, "ωB97M-V": 6.1}, "spread_in_decades": 0.8}, {"celsius": 1350, "log10_per_second": {"r²SCAN+rVV10": 7.5, "CCSD(T) on a cluster": 7.4, "HSE06-D3(BJ)": 7.5, "rev-vdW-DF2": 7.9, "RPBE": 7.7, "ωB97M-V": 7.2}, "spread_in_decades": 0.7}, {"celsius": 1600, "log10_per_second": {"r²SCAN+rVV10": 8.3, "CCSD(T) on a cluster": 8.1, "HSE06-D3(BJ)": 8.3, "rev-vdW-DF2": 8.6, "RPBE": 8.5, "ωB97M-V": 8.0}, "spread_in_decades": 0.6}]}, {"of": "Backwards from the path's end over the saddle.", "rates": [{"celsius": 1100, "log10_per_second": {"r²SCAN+rVV10": 6.3, "CCSD(T) on a cluster": 5.8, "HSE06-D3(BJ)": 6.2, "rev-vdW-DF2": 6.9, "RPBE": 6.8, "ωB97M-V": 5.7}, "spread_in_decades": 1.2}, {"celsius": 1350, "log10_per_second": {"r²SCAN+rVV10": 7.3, "CCSD(T) on a cluster": 6.9, "HSE06-D3(BJ)": 7.3, "rev-vdW-DF2": 7.8, "RPBE": 7.8, "ωB97M-V": 6.8}, "spread_in_decades": 1.0}, {"celsius": 1600, "log10_per_second": {"r²SCAN+rVV10": 8.1, "CCSD(T) on a cluster": 7.7, "HSE06-D3(BJ)": 8.0, "rev-vdW-DF2": 8.5, "RPBE": 8.5, "ωB97M-V": 7.7}, "spread_in_decades": 0.8}]}]}, "states": {"about": "All of these are r²SCAN+rVV10's, unless a key names another method. An atom's number is its place in the cell, and a bonded neighbour is any atom within about 1.3 times the sum of the covalent radii, which at a saddle can be a mere contact. Energies count from the surface before the step, with any arriving gas far away. An imaginary wavenumber is from DFT's curvature along a direction that the optimiser's model gave, so its size is a lower limit. Stiff vibrations are the harmonic ones above 1300 cm⁻¹, of the atoms around the reacting bonds alone. Atoms' moments are Hirshfeld's. A slab's gap and edges are those of the whole thin slab at its k-points, surface states and underside included, so they aren't the material's own. Those points omit Γ, so they can overstate even the slab's gap, and serve only to compare states. The dipole is the whole cell's, and is positive where its positive end is on top.", "in_order": [{"state": "the surface before the step", "is": "a minimum", "energy_eV": 0.0, "lengths_Å": {"H113–C8": 3.09, "C111–H113": 1.1}, "stiff_vibrations_per_cm": [1443, 1456, 2149, 3022, 3090, 3139], "bonded_neighbours_Å": {"C8": "Si6 1.84, Si26 1.84, Si9 1.84", "C111": "H112 1.09, H114 1.09, H113 1.10, Si9 1.88", "H113": "C111 1.10"}, "bader_charges_e": {"C8": -2.29, "C111": -0.73, "H113": 0.01}, "moments_muB": {"cell": 1.0, "C8": 0.6}, "gap_eV": {"r²SCAN+rVV10": 1.81, "HSE06-D3(BJ)": 2.5}, "band_edges_from_the_vacuum_eV": {"r²SCAN+rVV10": {"highest_filled": -5.43, "lowest_empty": -3.61}, "HSE06-D3(BJ)": {"highest_filled": -5.81, "lowest_empty": -3.31}}, "dipole_e_Å": 0.03}, {"state": "the path's start", "is": "a minimum", "energy_eV": 0.0, "lengths_Å": {"H113–C8": 3.09, "C111–H113": 1.1}}, {"state": "the saddle", "is": "a saddle", "energy_eV": 1.91, "lengths_Å": {"H113–C8": 1.43, "C111–H113": 1.47}, "angles_deg": {"C111–H113–C8": 123}, "imaginary_wavenumber_per_cm": 2092, "stiff_vibrations_per_cm": [1373, 1425, 2159, 3098, 3193], "bonded_neighbours_Å": {"C8": "Si6 1.84, Si9 1.84, Si26 1.86", "C111": "H112 1.09, H114 1.09, Si9 1.86", "H113": "none"}, "bader_charges_e": {"C8": -2.32, "C111": -0.83, "H113": 0.14}, "moments_muB": {"cell": 1.0, "C111": 0.39, "C8": 0.32}, "gap_eV": {"r²SCAN+rVV10": 1.68, "HSE06-D3(BJ)": 2.35}, "dipole_e_Å": 0.04}, {"state": "the path's end", "is": "a minimum", "energy_eV": 0.02, "lengths_Å": {"H113–C8": 1.1, "C111–H113": 3.09}, "stiff_vibrations_per_cm": [1383, 2143, 3016, 3103, 3193], "bonded_neighbours_Å": {"C8": "H113 1.10, Si6 1.86, Si9 1.87, Si26 1.87", "C111": "H112 1.09, H114 1.09, Si9 1.85", "H113": "C8 1.10"}, "bader_charges_e": {"C8": -2.21, "C111": -0.82, "H113": 0.03}, "moments_muB": {"cell": 1.0, "C111": 0.7}, "gap_eV": {"r²SCAN+rVV10": 2.45, "HSE06-D3(BJ)": 3.13}, "dipole_e_Å": 0.06}]}, "structures": {"about": "Positions in Å of the reacting groups and the atoms that hold them, with the vacuum along +z. The slab is periodic in its plane, so two bonded atoms may be printed a cell apart. The minima and saddles are r²SCAN+rVV10's.", "the path's start": "Si6 6.23 2.53 13.35; C8 6.13 4.35 13.18; Si9 4.45 5.08 13.40; Si26 7.12 5.05 11.80; C111 3.83 4.70 15.14; H112 3.67 3.66 15.39; H113 4.63 5.07 15.79; H114 2.93 5.27 15.39", "the saddle": "Si6 6.22 2.52 13.32; C8 6.16 4.36 13.25; Si9 4.46 5.06 13.31; Si26 7.14 5.05 11.84; C111 4.47 4.67 15.13; H112 4.42 3.67 15.55; H113 5.84 4.66 14.62; H114 4.31 5.46 15.86", "the path's end": "Si6 6.22 2.53 13.33; C8 6.20 4.39 13.31; Si9 4.45 5.06 13.38; Si26 7.11 5.04 11.81; C111 3.74 4.61 15.03; H112 4.09 3.77 15.62; H113 6.72 4.73 14.21; H114 3.04 5.26 15.55"}, "run_times": ["relaxations with the learned potential PET-MAD and D3(BJ) (114 atoms): 33 s on 8 vCPUs (Intel Xeon).", "search for the step's paths with the learned potential PET-MAD and D3(BJ) (114 atoms): 531 s on 16 vCPUs (AMD EPYC).", "r²SCAN+rVV10 relaxation in our DFT code, with the learned potential PET-MAD choosing the steps (114 atoms): 139 s on 16 vCPUs (AMD EPYC).", "r²SCAN+rVV10 single point in our DFT code, with a search for lower electronic states, 4 runs (114 atoms): 138 to 195 s each on 16 vCPUs (Intel Xeon).", "r²SCAN+rVV10 search for saddles and their ends in our DFT code, with the learned potential PET-MAD choosing the steps (114 atoms): 1,314 s on 16 vCPUs (AMD EPYC 9755).", "rev-vdW-DF2 single point in our DFT code, with a search for lower electronic states (114 atoms): 157 s on 16 vCPUs (Intel Xeon).", "RPBE single point in our DFT code, with a search for lower electronic states (114 atoms): 116 s on 16 vCPUs (Intel Xeon).", "HSE06-D3(BJ) single point in our DFT code, with a search for lower electronic states (114 atoms): 518 s on 16 vCPUs (AMD EPYC 9755).", "ωB97M-V single point in our DFT code, with a search for lower electronic states (114 atoms): 2,160 s on 16 vCPUs (AMD EPYC 9755).", "rev-vdW-DF2 single points on 2 structures in our DFT code, with a search for lower electronic states (114 atoms): 534 s on 16 vCPUs (Intel Xeon).", "RPBE single points on 2 structures in our DFT code, with a search for lower electronic states (114 atoms): 91 s on 16 vCPUs (AMD EPYC).", "HSE06-D3(BJ) single points on 2 structures in our DFT code, with a search for lower electronic states (114 atoms): 832 s on 16 vCPUs (Intel Xeon 6975P-C).", "ωB97M-V single points on 2 structures in our DFT code, with a search for lower electronic states (114 atoms): 3,003 s on 16 vCPUs (Intel Xeon 6975P-C).", "r²SCAN+rVV10 force constants by finite differences in our DFT code, 3 runs (114 atoms): 806 to 989 s each on 16 vCPUs (AMD EPYC, Intel Xeon).", "single points of a molecule or a capped cluster in HSE06-D3(BJ), ωB97M-V, r²SCAN+rVV10, in a triple-zeta basis, in our DFT code, 3 runs (16 atoms): 16 to 19 s each on 8 vCPUs (Intel Xeon).", "CCSD(T) of a molecule or a capped cluster in a triple-zeta basis, with MP2 in a quadruple-zeta one, in our DFT code, 3 runs (16 atoms): 215 to 269 s each on 8 vCPUs (Intel Xeon)."]}